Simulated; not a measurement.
{"formula": "Sr2AsI", "space_group": "R-3m", "property": "band gap", "method": {"name": "HSE06, without phonons or spin–orbit coupling, but for the values that name the coupling", "program": "dft", "known_error": "In our tests on 150 semiconductors to which it gave 1 to 4 eV, HSE06 missed the measured gap by 0.3 eV on average, and was up to about 1 eV too narrow in ionic ones."}, "notes": ["The change that spin–orbit coupling makes to the gap is from HSE06 made self-consistent with it.", "In our tests on 16 gaps under 4 eV, HSE06 with the coupling was 0.2 eV narrower than measured on average, and it can be 1 eV narrower in an ionic crystal.", "Coordinates of k are in the reciprocal axes of the conventional cell."], "values": {"band_gap_eV": 2.1, "gap_type": "indirect", "valence_top_at": "Γ", "conduction_bottom_at": "zone-boundary point k = (0, 0.5, 1)", "least_direct_gap_eV": 2.27, "least_direct_gap_at": "zone-boundary point k = (0, 0.5, 1)", "band_gap_with_spin_orbit_eV": 2.01, "least_direct_gap_with_spin_orbit_eV": 2.24}, "structure": {"cell": {"a": 4.588, "c": 23.304}, "sites": [["Sr", "6c", 0, 0, 0.2667], ["As", "3a", 0, 0, 0], ["I", "3b", 0, 0, 0.5]], "relaxed_in": "r²SCAN+rVV10", "starting_structure": "a calculated one, made by putting other elements into a structure from the Materials Project or the Crystallography Open Database and relaxing it with the learned potential PET-OMat"}, "ground_state": {"method": "r²SCAN+rVV10", "program": "dft", "energy_above_hull_meV_per_atom": 0, "band_gap_eV": 1.72, "band_gap_with_spin_orbit_eV": 1.64, "magnetic_order": "none"}, "run_times": {"this_property": ["HSE06 single point with band energies (4 atoms, 64 k-points, bands at 2 k-points): 10 s on 16 vCPUs (AMD EPYC).", "HSE06 single point (4 atoms, 32 k-points): 8 s on 16 vCPUs (AMD EPYC).", "HSE06+SOC single point (4 atoms, 32 k-points): 18 s on 16 vCPUs (AMD EPYC).", "Together these used 9.6 vCPU-minutes."]}}